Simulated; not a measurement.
{"series": "Core levels of the products of the adsorption of the hydrogen halides on bare β-Si₃N₄(0001)", "what_changes": "the halogen", "about": "These values are gathered from the members' own records, and the series may have further members that aren't given here. A pair of members is compared in the methods that have both. The methods disagree on it if two put it in opposite orders, each by more than any stated margin, and it's otherwise too close to tell if one is within that margin. Signs are counted likewise. A percentage is null where the mean size is within the margin. Agreement between methods doesn't show that they're right.", "quantities": [{"quantity": "shift of the named atom's line from the free molecule's, in eV", "methods_and_checks": ["Plane-wave PAW DFT in VASP 6.6.1, as the difference of total energies with and without a core hole, corrected on a surface for the hole's periodic images. Each functional takes the same structure, which r²SCAN+rVV10 in our DFT code relaxed, mostly from a learned potential's proposal. Each element's binding energies are tied to one measured line, so the functionals' agreement on their size shows little, and it's their changes between members that test them. The runs have a frozen core, and on our test molecules r²SCAN's 2p shifts of Al, Si, P and S were on average 6 to 7% larger than all-electron PySCF's, by up to 0.6 eV, and some metals' were off by as large a share or more. A small shift whose initial- and final-state parts nearly cancel can be off by a larger one. A member with unlike atoms of an element gives the sort that its note names. Unless the quantity names an element, that atom can be of another element from one member to the next, as the one that binds comes first. Outside metals each face has its own zero, its vacuum level, so a change of binding energy between faces includes that of their potentials, and spectra wouldn't show it as it stands. Members can differ in their site and coverage, and their own records have the known errors."], "members": [{"member": "HF", "note": "1s of F, bonded to Si of the surface; counted from free HF's F bonded to H; its sort is unchecked against measurements", "r²SCAN": -2.69, "HSE06": -2.78, "PBEsol": -2.69}, {"member": "HCl", "note": "2p3/2 of Cl, bonded to Si of the surface; counted from free HCl's Cl bonded to H; its sort is unchecked against measurements", "r²SCAN": -2.46, "HSE06": -2.49, "PBEsol": -2.43}, {"member": "HBr", "note": "3d5/2 of Br, bonded to Si of the surface; counted from free HBr's Br bonded to H; its sort is unchecked against measurements", "r²SCAN": -2.35, "HSE06": -2.37, "PBEsol": -2.31}], "agreement": {"margin": 0.1, "all methods": {"on_each_member's_sign": {"agree": 3, "disagree": 0}, "on_each_pair's_order": {"agree": 3, "disagree": 0}}, "HSE06 against r²SCAN": {"on_each_member's_sign": {"agree": 3, "disagree": 0}, "on_each_pair's_order": {"agree": 3, "disagree": 0}, "mean_difference": -0.0467, "mean_absolute_difference_as_percent_of_the_mean_size": 1.9, "mean_absolute_difference_in_changes_between_members_as_percent_of_their_mean_size": 20.6}, "PBEsol against r²SCAN": {"on_each_member's_sign": {"agree": 3, "disagree": 0}, "on_each_pair's_order": {"agree": 3, "disagree": 0}, "mean_difference": 0.0233, "mean_absolute_difference_as_percent_of_the_mean_size": 0.9, "mean_absolute_difference_in_changes_between_members_as_percent_of_their_mean_size": 11.8}}}, {"quantity": "shift from the substrate's own line, of a surface atom that the species has changed, in eV", "methods_and_checks": ["Plane-wave PAW DFT in VASP 6.6.1, as the difference of total energies with and without a core hole, corrected on a surface for the hole's periodic images. Each functional takes the same structure, which r²SCAN+rVV10 in our DFT code relaxed, mostly from a learned potential's proposal. Each element's binding energies are tied to one measured line, so the functionals' agreement on their size shows little, and it's their changes between members that test them. The runs have a frozen core, and on our test molecules r²SCAN's 2p shifts of Al, Si, P and S were on average 6 to 7% larger than all-electron PySCF's, by up to 0.6 eV, and some metals' were off by as large a share or more. A small shift whose initial- and final-state parts nearly cancel can be off by a larger one. A member with unlike atoms of an element gives the sort that its note names. Unless the quantity names an element, that atom can be of another element from one member to the next, as the one that binds comes first. Outside metals each face has its own zero, its vacuum level, so a change of binding energy between faces includes that of their potentials, and spectra wouldn't show it as it stands. Members can differ in their site and coverage, and their own records have the known errors."], "members": [{"member": "HF", "note": "2p3/2 of surface Si bonded to 3 N, and to F of the species; its sort is unchecked against measurements", "r²SCAN": 1.0, "HSE06": 1.03, "PBEsol": 0.94}, {"member": "HCl", "note": "2p3/2 of surface Si bonded to 3 N, and to Cl of the species; its sort is unchecked against measurements", "r²SCAN": 0.88, "HSE06": 0.9, "PBEsol": 0.83}, {"member": "HBr", "note": "2p3/2 of surface Si bonded to 3 N, and to Br of the species; its sort is unchecked against measurements", "r²SCAN": 0.79, "HSE06": 0.81, "PBEsol": 0.75}], "agreement": {"margin": 0.1, "all methods": {"on_each_member's_sign": {"agree": 3, "disagree": 0}, "on_each_pair's_order": {"agree": 2, "disagree": 0, "too_close_to_tell": 1}}, "HSE06 against r²SCAN": {"on_each_member's_sign": {"agree": 3, "disagree": 0}, "on_each_pair's_order": {"agree": 2, "disagree": 0, "too_close_to_tell": 1}, "mean_difference": 0.0233, "mean_absolute_difference_as_percent_of_the_mean_size": 2.6, "mean_absolute_difference_in_changes_between_members_as_percent_of_their_mean_size": 4.8}, "PBEsol against r²SCAN": {"on_each_member's_sign": {"agree": 3, "disagree": 0}, "on_each_pair's_order": {"agree": 2, "disagree": 0, "too_close_to_tell": 1}, "mean_difference": -0.05, "mean_absolute_difference_as_percent_of_the_mean_size": 5.6, "mean_absolute_difference_in_changes_between_members_as_percent_of_their_mean_size": 9.5}}}]}